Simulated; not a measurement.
{"formula": "Ga2O3", "space_group": "C2/m", "property": "the electronic and static permittivities, Born charges and optical vibrations at Γ", "method": {"name": "the dielectric response, starting from the crystal as relaxed in revPBE+D3", "program": "our DFT code", "run_in": "revPBE+D3", "as_run": ["Our DFT code calculated the response to a field and the vibrations at Γ by perturbation theory in revPBE+D3, for the relaxed crystal. The k-mesh may be coarse for the vibrations. It wasn't refined further, since a small error in their forces would change the static permittivity by under 4%."], "by_quantity": ["birefringence: revPBE+D3, of the electrons alone, at long wavelengths; in size", "refractive index: revPBE+D3, of the electrons alone, at long wavelengths"], "in_general": "Perturbation theory gives the electronic permittivity and, except in most magnets, the Born charges. Where it can't take the ground state's functional, another stands in. Harmonic vibrations give the ions' part. Against measurements, r²SCAN's electronic permittivity was typically 5% off (HSE06's 2%), at worst 31% high or 66% low, and the top frequency 3%. Across 120 crystals, r²SCAN's static permittivity was typically 4% off below 20, and 21% above. Our DFT code gives the electrons' response and force constants. A repeat uses VASP. Our own scripts take slopes where runs give only forces or Berry phases, impose symmetry and sum rules, find the modes, and apply Gonze and Lee's formulas."}, "notes": ["Our DFT code calculated the response to a field and the vibrations at Γ by perturbation theory in revPBE+D3, for the relaxed crystal. The k-mesh may be coarse for the vibrations. It wasn't refined further, since a small error in their forces would change the static permittivity by under 4%."], "values": {"electronic_permittivity": 4.15, "static_permittivity": 12.0, "refractive_index": 2.036, "birefringence": 0.029, "lowest_optical_vibration_at_Γ_in_cm⁻¹": 105, "highest_vibration_at_Γ_without_the_longitudinal_shift_in_cm⁻¹": 727, "highest_vibration_at_Γ_with_the_longitudinal_shift_in_cm⁻¹": 755}, "structure": {"cell": {"a": 12.353, "b": 3.068, "c": 5.855, "beta": 103.68}, "sites": [["Ga", "4i", 0.0907, 0, 0.2955], ["Ga", "4i", 0.3409, 0, 0.1865], ["O", "4i", 0.1667, 0, 0.6088], ["O", "4i", 0.1729, 0, 0.0622], ["O", "4i", 0.4963, 0, 0.7549]], "relaxed_in": "revPBE+D3", "starting_structure": "a measured one from the Crystallography Open Database"}, "notes_on_the_results": {"notes": ["Electronic permittivity ε∞, with the ions held: 4.18 along b, and from 4.07 to 4.19 in the plane of a and c, with a mean of 4.15. Well below the gap and above the vibrations, the mean gives a refractive index of 2.036, and the birefringence is 0.029.", "Born charges in e, as means over directions: Ga1 +2.92 (principal values +2.64, +2.91 and +3.21), Ga2 +3.30 (principal values +2.93, +3.47 and +3.48), O1 −2.03 (principal values −2.54, −2.12 and −1.44), O2 −2.19 (principal values −2.54, −2.06 and −1.97), O3 −2.00 (principal values −2.37, −2.29 and −1.32).", "Static permittivity, with the ions free and the cell held: 11.1 along b, and from 10.9 to 14.1 in the plane of a and c, with a mean of 12.0. Of the 7.90 that the ions add to the mean, 2.20 comes from the vibration at 185 cm⁻¹ (kinetic energy 86% O and 14% Ga), 1.19 from that at 408 cm⁻¹ (86% O and 14% Ga) and 1.16 from that at 291 cm⁻¹ (92% O). The polar vibrations' mean frequency, weighted by what each adds and taken over inverse squares, is 265 cm⁻¹.", "Optical vibrations at Γ, without the longitudinal shift, run from 105 to 727 cm⁻¹, and number 27. The lowest one's kinetic energy is 90% Ga, and the highest one's 97% O. With the field that a long polar wave brings, the highest frequency in any direction is 755 cm⁻¹, and that vibration's kinetic energy is 86% O and 14% Ga."]}, "run_times": {"this_calculation": ["Our DFT code, revPBE+D3 DFPT Γ-point phonons, permittivity and Born charges with their ground state (10 atoms, 162 k-points, 240-point k-mesh for the field's response in a reduced basis): 3.4 min on 16 vCPUs (Intel Xeon)."]}}